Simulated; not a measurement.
{"formula": "BaPdTe", "space_group": "I4_1md", "property": "Raman spectrum", "method": {"name": "harmonic modes at Γ, from force constants by displacements in r²SCAN+rVV10, and Born charges and Raman tensors by perturbation theory in r²SCAN, with Placzek's formula for a powder's areas at 532 nm and 300 K, off resonance", "program": "The DFT code, with our own scripts for the modes, their symmetries and their areas", "known_error": "In our tests on 40 insulators, half of 110 measured Raman lines were met within 1.4%, and nine in ten within 7%."}, "notes": ["Strongest means of largest area. Widths aren't calculated, and a narrow line may stand taller.", "Only a few kinds of bond are examined in naming a mode's motion, so it may also stretch others.", "Polar modes are given at their transverse frequencies, with only the Raman area that is scattered within about 15 cm⁻¹ of those. Their longitudinal and oblique waves scatter at other frequencies, and are left out of the lines, the total and the shares.", "Stability away from Γ wasn't calculated.", "The values leave out spin–orbit coupling.", "The remaining notes are on the crystal's structure and ground state.", "Without spin–orbit coupling, a narrow gap in r²SCAN+rVV10 of a compound of Sb, Te, Hg or Tl can be too wide as well as too narrow."], "caution": "Some of these results are doubtful; see the notes after them.", "structure": {"cell": {"a": 4.625, "c": 16.292}, "sites": [["Ba", "4a", 0, 0, 0], ["Pd", "4a", 0, 0, 0.4178], ["Te", "4a", 0, 0, 0.584]], "relaxed_in": "r²SCAN+rVV10", "starting_structure": "a calculated one from the Alexandria database"}, "values": {"lines_allowed_by_symmetry": 10, "strongest_line_cm-1": null, "strongest_line_percent_of_area": null, "strongest_line_efficiency_1e-9_per_cm_per_sr": null, "total_efficiency_1e-9_per_cm_per_sr": null, "lines": [{"frequency_cm-1": 49, "symmetry": "E", "area_percent_of_strongest": null, "kinetic_energy_and_motion": "Te 48%, Ba 30%, Pd 22%"}, {"frequency_cm-1": 66, "symmetry": "E", "area_percent_of_strongest": null, "kinetic_energy_and_motion": "Pd 89%"}, {"frequency_cm-1": 84, "symmetry": "E", "area_percent_of_strongest": null, "kinetic_energy_and_motion": "Ba 76%, Pd 16%"}, {"frequency_cm-1": 86, "symmetry": "A1", "area_percent_of_strongest": null, "kinetic_energy_and_motion": "Ba 61%, Pd 29%"}, {"frequency_cm-1": 97, "symmetry": "B1", "area_percent_of_strongest": null, "kinetic_energy_and_motion": "Ba 50%, Pd 35%, Te 15%"}, {"frequency_cm-1": 102, "symmetry": "E", "area_percent_of_strongest": null, "kinetic_energy_and_motion": "Ba 51%, Te 45%"}, {"frequency_cm-1": 106, "symmetry": "B1", "area_percent_of_strongest": null, "kinetic_energy_and_motion": "Pd 53%, Ba 46%"}, {"frequency_cm-1": 152, "symmetry": "A1", "area_percent_of_strongest": null, "kinetic_energy_and_motion": "Te 56%, Pd 42%; stretches Pd–Te"}, {"frequency_cm-1": 155, "symmetry": "B1", "area_percent_of_strongest": null, "kinetic_energy_and_motion": "Te 83%; stretches Pd–Te"}, {"frequency_cm-1": 161, "symmetry": "E", "area_percent_of_strongest": null, "kinetic_energy_and_motion": "Te 58%, Pd 40%; stretches Pd–Te"}], "optical_modes_by_where_symmetry_allows_them": {"Raman": "3B1", "Raman and infrared": "2A1 + 5E"}, "mean_electronic_permittivity": 10.7}, "ground_state": {"method": "r²SCAN+rVV10", "program": "dft", "energy_above_hull_meV_per_atom": 60, "magnetic_order": "none"}, "notes_on_the_results": {"notes": ["In r²SCAN+rVV10 the least direct gap is only 0.60 eV, under our limit of 0.7 eV, below which a response of third order depends strongly on the gap, and may not be converged. So the lines' areas are unsettled, and nothing that rests on them counts as a value.", "Its lines under 50 cm⁻¹ aren't counted among the strongest, in the shares or in the efficiencies. They lie close to the laser's own line, and their areas go nearly as the inverse square of an unsure frequency. As calculated, and in percent of the strongest line above 50 cm⁻¹, the area is 134 at 49 cm⁻¹.", "By the unsettled areas, the line of largest area above 50 cm⁻¹, at 152 cm⁻¹ and of symmetry A1, has an efficiency of 2047 × 10⁻⁹ per cm and steradian, and 55% of the area of all the transverse lines above 50 cm⁻¹. Together, they have 3722 × 10⁻⁹ per cm and steradian.", "In the vibration at 152 cm⁻¹, with the largest move of an atom taken as 0.1 Å, the first-order changes of length include −0.10 to +0.20 Å for Pd–Te (2.69 to 2.71 Å long, and changing most at 2.71) and −0.09 to +0.05 Å for Ba–Te (3.55 to 3.56 Å long).", "With a least direct gap of only 0.60 eV in r²SCAN+rVV10, the Raman strengths are rough, and in our test a gap of 1.2 eV gave ZnO the wrong strongest line. They grow fast as a gap narrows, so any error in the gap shows in them, and a laser of 2.33 eV that is near the real gap, or above it, gives other strengths, by resonance.", "The remaining notes are on the crystal's structure and ground state.", "Another structure of this formula, one from Alexandria in space group P6_3/mmc, lies 11 meV per atom below the crystal."]}, "run_times": {"this_property": ["r²SCAN+rVV10 finite-difference Γ-point phonons with their ground state (6 atoms, 243 k-points): 31 s on 16 vCPUs (AMD EPYC).", "r²SCAN DFPT permittivity and Born charges with their ground state (6 atoms, 243 k-points, further k-points of its own for the field's response): 34 s on 16 vCPUs (AMD EPYC).", "r²SCAN DFPT Raman tensors and χ⁽²⁾ with their ground state (6 atoms, 5×5×5 k-mesh, 9×9×9 k-mesh for the density and further k-points of its own for the field's response): 14 min on 16 vCPUs (Intel Xeon).", "Together these used 4.0 vCPU-hours."]}}